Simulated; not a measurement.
{"formula": "BaSn4Te5", "space_group": "Immm", "property": "band gap under pressure", "method": {"name": "r²SCAN+rVV10, from cells of slightly less and more volume with the shape and atoms relaxed, at 0 K", "program": "dft", "known_error": "In our tests of r²SCAN on nine mostly stiff crystals without moments, the gap's dE/d ln V was on average 1.0 eV from the measured one and its dE/dP 7 meV per GPa, though a soft crystal's error per GPa can be many times that."}, "notes": ["The slopes leave out spin–orbit coupling, which can change them.", "The remaining notes are on the crystal's structure and ground state.", "Without spin–orbit coupling, a narrow gap in r²SCAN+rVV10 of a compound of Sb, Te, Hg or Tl can be too wide as well as too narrow.", "With spin–orbit coupling a gap in r²SCAN+rVV10 is usually too narrow, so it needn't be nearer the real one than the gap without."], "caution": "Some of these results are doubtful; see the notes after them.", "values": {"gap_slope_with_pressure_meV_per_GPa": -69.6, "gap_slope_with_log_volume_eV": 2.92, "least_direct_gap_slope_with_log_volume_eV": 2.99, "hydrostatic_bulk_modulus_GPa": 41.9}, "structure": {"cell": {"a": 4.562, "b": 6.501, "c": 23.077}, "sites": [["Ba", "2a", 0, 0, 0], ["Sn", "4i", 0, 0, 0.2038], ["Sn", "4i", 0, 0, 0.3976], ["Te", "2d", 0.5, 0, 0.5], ["Te", "4j", 0.5, 0, 0.1108], ["Te", "4j", 0.5, 0, 0.3025]], "relaxed_in": "r²SCAN+rVV10", "starting_structure": "a calculated one from the Alexandria database"}, "ground_state": {"method": "r²SCAN+rVV10", "program": "dft", "energy_above_hull_meV_per_atom": 51, "band_gap_eV": 0.56, "band_gap_with_spin_orbit_eV": 0.41, "magnetic_order": "none"}, "notes_on_the_results": {"notes": ["With 2% less and more volume (steps of 0.02 in ln V), and the shape and atoms relaxed, the pressure changes by +0.88 and −0.80 GPa, which is a bulk modulus of 41.9 GPa. Each 1% of volume changes a by 0.34%, b by 0.33% and c by 0.32%.", "The r²SCAN+rVV10 gap changes by −60 meV when squeezed and by +57 meV when stretched, so dE/d ln V is 2.92 eV and dE/dP is −69.6 meV per GPa.", "The least direct gap changes by −61 meV when squeezed and by +59 meV when stretched, so its dE/d ln V is 2.99 eV and its dE/dP is −71.4 meV per GPa.", "Its elastic constants didn't settle whether the structure is mechanically stable, and these results are for it with its symmetry kept."]}, "run_times": {"this_property": ["r²SCAN+rVV10 relaxation in a fixed cell, 6 runs (10 atoms, 120 k-points): from 10 s (1 step) to 21 s (4 steps) on 16 vCPUs (AMD EPYC), summing to 85 s.", "r²SCAN+rVV10 single point with band energies, 3 runs (10 atoms, bands at 32 k-points): from 9 s (80 k-points) to 12 s (60 k-points) on 16 vCPUs (AMD EPYC), summing to 30 s.", "Together these used 31 vCPU-minutes."]}}